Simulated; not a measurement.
{"formula": "Cs2HgSe2", "space_group": "Pbam", "property": "electronic permittivity and Born charges", "method": {"name": "HSE06 perturbation theory, with the ions held, on the structure from r²SCAN+rVV10", "program": "dft", "known_error": "In our tests of HSE06 on 19 crystals without moments, the electronic permittivity was typically 2% from the measured one, and at worst 35% too low."}, "notes": ["Those differ slightly, which adds to the error of any difference between the runs, and can by itself fail a check.", "The indices and the reflectance, at normal incidence, hold well below the gap and above the vibrations, and the polarisability is by Clausius and Mossotti's relation. A single permittivity is a mean over directions, and the single index and the reflectance follow from the mean electronic permittivity. The principal indices are listed lowest first, and the birefringence is their spread.", "Tensors have x along a and y in the plane of a and b, and a Born tensor is that of the atom at its site's listed position, with a row for each direction of the field.", "The structure's stability wasn't tested in HSE06.", "The values leave out spin–orbit coupling.", "The remaining notes are on the crystal's structure and ground state.", "The gap in r²SCAN+rVV10 is typically 20 to 30% too narrow, by our tests."], "caution": "Some of these results are doubtful; see the notes after them.", "values": {"electronic_permittivity": 3.82, "refractive_index": 1.95, "principal_refractive_indices": [1.816, 1.891, 2.141], "birefringence": 0.324, "reflectance_below_the_gap": 0.104, "electronic_polarisability_Å3_per_formula_unit": 23.1, "electronic_permittivity_tensor": [[4.58, 0, 0], [0, 3.57, 0], [0, 0, 3.3]], "born_charges_e": [{"site": "Cs", "mean": 1.27, "tensor": [[1.18, 0.15, 0], [-0.2, 1.28, 0], [0, 0, 1.34]]}, {"site": "Hg", "mean": 0.81, "tensor": [[2.02, 0.84, 0], [0.86, 0.46, 0], [0, 0, -0.06]]}, {"site": "Se", "mean": -1.67, "tensor": [[-2.19, 0.28, 0], [0.4, -1.51, 0], [0, 0, -1.31]]}]}, "structure": {"cell": {"a": 8.221, "b": 10.265, "c": 4.734}, "sites": [["Cs", "4g", 0.1057, 0.3314, 0], ["Hg", "2b", 0, 0, 0.5], ["Se", "4h", 0.2282, 0.5933, 0.5]], "relaxed_in": "r²SCAN+rVV10", "starting_structure": "a measured one from the Crystallography Open Database"}, "ground_state": {"method": "r²SCAN+rVV10", "program": "dft", "energy_above_hull_meV_per_atom": 0, "magnetic_order": "none"}, "notes_on_the_results": {"notes": ["The field's k-mesh was a little too coarse. So HSE06's response is corrected by two thirds of the change that r²SCAN shows from that mesh to a converged one, since HSE06's electronic permittivity changed by about that share in our tests. Uncorrected, the mean electronic permittivity is 3.75."]}, "run_times": {"this_property": ["HSE06 single point (10 atoms, 12 k-points): 15 s on 16 vCPUs (AMD EPYC).", "HSE06 DFPT permittivity and Born charges with their ground state (10 atoms, 12 k-points): 17 min on 16 vCPUs (AMD EPYC).", "r²SCAN DFPT permittivity and Born charges with their ground state (10 atoms, 12 k-points): 1.8 min on 4 vCPUs (AMD EPYC).", "r²SCAN DFPT permittivity and Born charges with their ground state (10 atoms, 40 k-points, further k-points of its own for the field's response): 29 s on 16 vCPUs (Intel Xeon).", "Together these used 4.7 vCPU-hours."]}}